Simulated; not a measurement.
{"formula": "Zr6Co2Zn", "space_group": "Immm", "property": "plasma frequency and Fermi velocity", "method": {"name": "r²SCAN", "program": "The DFT code and BoltzTraP2 26.3.1", "known_error": "In our tests on 28 metals, its plasma frequencies missed the measured ones by 13% in the median and were mostly too high, most of all in the magnets Fe and FeSn, at 1.7 and 2.6 times the measured."}, "notes": ["BoltzTraP2 interpolated the bands from 729 irreducible k-points. The sums over the Fermi surface are at 300 K, without spin–orbit coupling. The plasma frequency is Drude's, unscreened. All electrons are taken to have one mean free path λ, which isn't calculated. Correlations that make electrons heavier are left out.", "These are the figures of the magnetic order that is given, and can change much with that order.", "The remaining notes are on the crystal's structure and ground state.", "r²SCAN puts the magnetic metals Cr, Fe and Co too low in energy beside many of their compounds, so one that has been made can seem unstable, most of all where that element is among its competing phases."], "caution": "The crystal's structure or ground state is in some doubt; see the notes after the results.", "values": {"plasma_frequency_eV": 1.79, "rms_fermi_velocity_1e5_m_per_s": 1.55, "resistivity_times_mean_free_path_1e-16_ohm_m2": 26.3, "lowest_plasma_frequency_eV": 1.54, "highest_plasma_frequency_eV": 1.95, "resistivity_times_mean_free_path_along_best_axis_1e-16_ohm_m2": 23.5, "resistivity_times_mean_free_path_along_worst_axis_1e-16_ohm_m2": 33.7, "spin_polarisation_of_current_percent": -2}, "structure": {"cell": {"a": 8.519, "b": 8.649, "c": 9.519}, "sites": [["Zr", "8l", 0, 0.2989, 0.2289], ["Zr", "8m", 0.1973, 0, 0.1744], ["Zr", "8n", 0.2979, 0.3192, 0], ["Co", "4g", 0, 0.1566, 0], ["Co", "4i", 0, 0, 0.3669], ["Zn", "2b", 0, 0.5, 0.5], ["Zn", "2d", 0.5, 0, 0.5]], "relaxed_in": "r²SCAN", "starting_structure": "a calculated one from the Alexandria database"}, "ground_state": {"method": "r²SCAN", "program": "dft", "energy_above_hull_meV_per_atom": 75, "magnetic_order": "ferromagnetic", "kind_of_order_is_decided_in_this_method": false}, "notes_on_the_results": {"notes": ["The plasma frequency is 1.95 eV along c, 1.86 along b and 1.54 along a, with a root mean square of 1.79.", "The resistivity times λ is 23.5 × 10⁻¹⁶ Ω m² along b, 24.0 along c and 33.7 along a, with a harmonic mean of 26.3.", "The mean plasma frequency is 1.25 eV for the majority spin and 1.28 eV for the minority spin, which add in squares. In these sums the two spins have 0.55 and 0.45 states per eV and atom, with root-mean-square velocities of 1.46 and 1.65 × 10⁵ m/s. With one relaxation time, the current's spin polarisation is 2%, in favour of the minority spin.", "The remaining notes are on the crystal's structure and ground state.", "DFT often gives a metal weak moments that the real one lacks, so this one's may not be real."]}, "run_times": {"this_property": ["r²SCAN single point with band energies, 8 runs (18 atoms, 256 k-points, spin-polarised): from 94 s (bands at 46 k-points) to 4.9 min (bands at 320 k-points) on 16 vCPUs, summing to 20 min.", "BoltzTraP2, band interpolation and Boltzmann transport, 4 runs (18 atoms): from 7 s (29 bands, 46 irreducible k-points) to 12 s (30 bands, 729 irreducible k-points) on 4 vCPUs (Intel Xeon), summing to 34 s.", "Together these used 5.3 vCPU-hours."]}}